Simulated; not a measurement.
{"formula": "AgBiP2Se6", "space_group": "R-3", "property": "relaxed structure and ground state", "method": {"name": "HSEsol", "program": "dft", "in_general": "The crystal is relaxed with density functional theory in a plane-wave PAW code, using HSEsol, a hybrid of PBEsol with a quarter of exact exchange at short range, with spin. DFT starts from a learned potential's guess (PET-MAD or PET-OMat) where that lies near the starting structure, and from the starting structure too where the guess goes far. A few collinear magnetic orders are tried wherever a moment survives, and the relaxation keeps the starting symmetry unless such an order lowers it. All this is at 0 K, for perfectly ordered crystals, without zero-point energy, spin–orbit coupling, a Hubbard U or long-range dispersion forces. Here r²SCAN relaxes each crystal first and searches its magnetic orders. HSEsol then relaxes it again on a coarser k-mesh, and its energy is corrected to the usual mesh by the change that r²SCAN shows between the two. In HSE06, where we tested it, that leaves an error of about 2 meV per atom in an insulator, and up to 20 in a metal. Where both functionals give a crystal no moments and a gap of over 0.15 eV, and r²SCAN shows that the coarser mesh displaces its structure, that is corrected in the same way.", "caveats": ["Spin–orbit coupling, which is left out, may narrow this gap. In our tests on 266 insulators with bismuth, pooled over methods from PBE and r²SCAN to hybrids and G₀W₀, it took 0.45 eV off the gap in the median, and up to 1.7.", "HSEsol keeps HSE06's screening length, which HSE06's authors chose partly by its agreement with 13 solids' measured band gaps, and this crystal may have been among them."]}, "structure": {"cell": {"a": 6.615, "c": 40.772}, "sites": [["Ag", "6c", 0, 0, 0.0958], ["Bi", "6c", 0, 0, 0.4115], ["P", "6c", 0, 0, 0.2235], ["P", "6c", 0, 0, 0.2783], ["Se", "18f", 0.0047, 0.3819, 0.626], ["Se", "18f", 0.0072, 0.6389, 0.873]], "relaxed_in": "HSEsol", "starting_structure": "a measured one from the Crystallography Open Database", "before_relaxation": {"space_group": "R-3", "cell": {"a": 6.652, "c": 39.615}, "sites": [["Ag", "6c", 0, 0, 0.0944], ["Bi", "6c", 0, 0, 0.412], ["P", "6c", 0, 0, 0.2221], ["P", "6c", 0, 0, 0.279], ["Se", "18f", 0.0012, 0.3761, 0.6278], ["Se", "18f", 0.0098, 0.6437, 0.8712]]}}, "values": {"volume_Å3_per_atom": 25.75, "density_g_per_cm3": 5.5, "formation_energy_eV_per_atom": -0.242, "band_gap_eV": 2.1, "least_direct_gap_eV": 2.21, "magnetic_order": "none"}, "measured": ["Measured at an unlisted temperature: a = 6.652 Å and c = 39.615 Å (Gave et al., Inorganic Chemistry, 2005; COD 4327327). The relaxed volume is 1.8% larger. In the measured cell, the relaxed fractional coordinates put every atom within 0.08 Å of its measured place."], "notes_on_the_results": {"notes": ["Relaxed AgBiP₂Se₆: space group R-3, 20 atoms in the primitive cell, 25.75 Å³ per atom, 5.50 g/cm³", "Neighbours: Ag has 6 Se (3 at 2.73 and 3 at 3.04 Å) [AgSe₆ octahedron, uneven bonds, angles 71 to 100°]. Bi has 6 Se (3 at 2.93 and 3 at 2.94 Å) [BiSe₆ octahedron, angles 79 to 95°]. P1 has 3 Se at 2.19 Å and 1 P at 2.24 Å. P2 has 3 Se at 2.17 Å and 1 P at 2.24 Å. Se1 has 1 P at 2.17 Å, 1 Bi at 2.94 Å and 1 Ag at 3.04 Å. Se2 has 1 P at 2.19 Å, 1 Ag at 2.73 Å and 1 Bi at 2.93 Å. The shortest Ag–Bi distance is 3.89 Å.", "The strongest bonds, judged by their lengths, form layers, and the shortest contact between those is Se–Se at 3.88 Å.", "DFT ends in this structure both from the starting structure and from a learned potential's guess. Those two relaxations were in r²SCAN, from whose result HSEsol went on.", "Formation energy: −0.242 eV per atom, from fcc Ag (space group Fm-3m), rhombohedral Bi (space group R-3m), black P (space group Cmce; measured enthalpies usually start from red P or else from white P, which lies higher) and trigonal Se (space group P3_121).", "Magnetism: no moments.", "r²SCAN had relaxed the crystal to 27.20 Å³ per atom.", "Band gap (HSEsol): 2.10 eV, indirect, from a point near k = (0.24, −0.05, 0.15) to Γ. At their nearest, the two edges' k-points lie 0.24 Å⁻¹ apart. The least direct gap is 2.21 eV, at Γ. Spin–orbit coupling, which is left out, may narrow this gap. In our tests on 266 insulators with bismuth, pooled over methods from PBE and r²SCAN to hybrids and G₀W₀, it took 0.45 eV off the gap in the median, and up to 1.7. On this structure r²SCAN's gap is 1.77 eV, and its least direct gap is 1.91 eV. Here k is in the reciprocal axes of the conventional cell."]}, "run_times": {"this_calculation": ["r²SCAN single point, 3 runs (20 atoms): from 6 s (16 k-points) to 15 s (25 k-points, spin-polarised) on 4 vCPUs (AMD EPYC), summing to 35 s.", "r²SCAN single point (20 atoms, 98 k-points): 7 s on 16 vCPUs (AMD EPYC).", "r²SCAN relaxation, 4 runs (20 atoms): from 6 s (16 k-points, 3 steps) to 24 s (25 k-points, 7 steps) on 16 vCPUs, summing to 54 s.", "HSEsol relaxation (20 atoms, 16 k-points, 11 steps): 17 min on 16 vCPUs (AMD EPYC).", "r²SCAN single point with band energies, 3 runs (20 atoms, 25 k-points): from 17 s (bands at 38 k-points) to 53 s (bands at 46 k-points) on 16 vCPUs, summing to 94 s.", "HSEsol single point with band energies (20 atoms, 25 k-points, bands at 3 k-points): 2.0 min on 16 vCPUs (AMD EPYC).", "Together these used 5.7 vCPU-hours."]}}